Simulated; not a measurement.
{"material": "AlN with Ca on 16.7% of the cation sites and Si on 16.7% of the cation sites, as a (0001) film at +3% biaxial strain", "series": ["AlN with 8 X on cation sites and 8 Si on cation sites, in a cell of 48 formula units, as a film at +3% strain: the element X changes", "AlN with 8 Ca on cation sites and 8 X on cation sites, in a cell of 48 formula units, as a film at +3% strain: the element X changes", "AlN with n Ca on cation sites and n Si on cation sites, in a cell of 48 formula units, as a film at +3% strain: the number n changes", "AlN with 8 Ca on cation sites and 8 Si on cation sites, in a cell of 48 formula units, as a film: the strain changes"], "method": "Plane-wave PAW DFT in our DFT code, with static nuclei, in a neutral periodic cell of 48 formula units, Al32Ca8Si8N48. Structures were searched with the learned potential PET-MAD, which also proposed the steps, and relaxed on r²SCAN+rVV10's forces at the k-point (¼, ¼, ¼). Values in r²SCAN, PBEsol and LDA are each relaxed again in that functional, on its own lattice, and HSE06's are single points on the r²SCAN+rVV10 structures. Energies, gaps and charges are taken on four k-points that include Γ, after a search for lower electronic states, which also tries spin in the main method, and in the others if the gap is narrow. A gap is between the last filled and the first empty level there, a defect's included. The smooth cutoff is centred at 570 eV, or 510 eV in HSE06. The film is a bulk cell with no surfaces, whose plane is held at this strain from the same composition's stress-free wurtzite phase (positive is tensile). Its height is free. The cations are in one fixed quasi-random arrangement. Coordinations are Hoppe's effective ones, with their weighted bond lengths. The dopants' and vacancies' sites aren't searched again in the reversed state, so it can differ in energy. Uniform reversal is a climbing elastic band on which the columns of atoms along c are held in step. The atoms are otherwise free. A barrier is its top over the starting state. That top wasn't tested for a second unstable direction, so a lower way may lie beside it. The polarisation is half the charge that a reversal moves along c, by Berry phases. Those phases, and the images' and the reversed state's energies, are at (¼, ¼, ¼). The steepest slope is the field along c at which the band's own path would run downhill throughout. Nothing is relaxed in a field, so it only estimates the intrinsic coercive field. Real films switch by nuclei and moving walls, at lower fields. The free path holds no atoms, and its barrier depends on the cell's size. It was searched with PET-MAD, on which its way between the saddles rests. The other methods have only the saddle that is highest in the main one.", "known_errors": ["The checks against measurements give mean differences, for r²SCAN+rVV10 unless another method is named. Our marks were set beforehand. A value's is in brackets, and changes between compositions or stresses have to be within 50% of their size, with 80% going the right way.", "The polarisation, against the remanent one of AlScN, AlBN, AlYN, AlGdN, GaScN and ZnMgO films: 7% off on 15 values (mark 10%); the changes are 37% off; 6 of 6 go the right way. This met our marks.", "The steepest slope of a uniform reversal's energy against its polarisation, in stress-free cells, against alloy films' coercive fields: 4.0 times as large on 9 values (mark 50%). This missed our marks. In clamped AlScN it's 6 times. Films switch by nuclei and moving walls.", "That slope's relative changes, against those of coercive fields: the changes are 39% off; 12 of 14 go the right way. This met our marks.", "Barriers have no measured values. Other dopants weren't checked, nor the effects of vacancies.", "VASP's r²SCAN+rVV10 differs by 1% on 6 barriers (of 228 meV per formula unit on average).", "In undoped crystals, on 24 barriers (of 409 meV per formula unit on average), the differences from the RPA are 3% for r²SCAN+rVV10, 4% for r²SCAN, 8% for PBEsol, 4% for LDA and 2% for HSE06.", "The free path is searched twice, the second time harder, and the lower sound one is kept. ", "Our DFT code warns that the Berry phases' mesh is coarse, but 2×2×4 k-points changed 7 polarisations by 0.2% at most.", "Another quasi-random arrangement of the dopants changed 12 uniform barriers by 4% on average, and 19 meV per formula unit at most."], "starting_state": {"r²SCAN+rVV10": {"a_A": 3.276, "c_A": 4.97, "c_over_a": 1.517, "mean_u": 0.392, "least_and_most_buckling_of_a_column_A": [0.11, 0.72], "volume_per_cation_site_A3": 23.09, "by_element": {"Al": {"coordination": 3.8, "bond_A": 1.917, "bader_charge_e": 2.48}, "Ca": {"coordination": 4.2, "bond_A": 2.29, "bader_charge_e": 1.44}, "Si": {"coordination": 3.8, "bond_A": 1.788, "bader_charge_e": 3.1}, "N": {"coordination": 3.3, "bond_A": 1.892, "bader_charge_e": -2.41}}, "mean_stress_in_the_plane_GPa": 9.9}, "gap_eV": {"r²SCAN+rVV10": 2.65, "HSE06": 3.41}}, "uniform_reversal": {"by the layered hexagonal structure": {"motion": "Each buckled layer flattens, and buckles the other way.", "barrier_meV_per_formula_unit": {"r²SCAN+rVV10": 312.3, "r²SCAN": 320.2, "PBEsol": 264.0, "LDA": 261.8, "HSE06": 313.9}, "polarisation_uC_per_cm2": {"r²SCAN+rVV10": 114.6, "r²SCAN": 114.6, "PBEsol": 113.0, "LDA": 114.4}, "steepest_slope_as_a_field_there_and_back_MV_per_cm": {"r²SCAN+rVV10": [31.0, 31.2], "r²SCAN": [31.4, 31.7], "PBEsol": [26.9, 26.8], "LDA": [27.4, 27.0]}, "reversed_state's_energy_meV_per_formula_unit": {"r²SCAN+rVV10": -4.9, "r²SCAN": -4.1, "PBEsol": -4.6, "LDA": -5.5}, "r²SCAN+rVV10": {"anions'_mean_travel_against_the_cations_A": 1.067, "effective_charge_of_an_anion_over_that_travel_e": -3.1, "images": {"charge_switched_uC_per_cm2": [0.0, 5.8, 15.0, 29.6, 51.7, 80.9, 113.6, 149.2, 180.1, 202.4, 216.0, 224.2, 229.3], "energy_meV_per_formula_unit": [0.0, 13.1, 52.0, 115.9, 199.8, 279.4, 312.3, 273.8, 186.1, 100.4, 40.0, 5.6, -4.9], "largest_force_left_eV_per_A": 0.06}}, "top": {"r²SCAN+rVV10": {"a_A": 3.276, "c_A": 4.439, "c_over_a": 1.355, "mean_u": 0.4992, "least_and_most_buckling_of_a_column_A": [-0.02, 0.08], "volume_per_cation_site_A3": 20.63, "by_element": {"Al": {"coordination": 3.9, "bond_A": 1.901, "bader_charge_e": 2.51}, "Ca": {"coordination": 4.7, "bond_A": 2.208, "bader_charge_e": 1.39}, "Si": {"coordination": 3.6, "bond_A": 1.768, "bader_charge_e": 3.1}, "N": {"coordination": 3.4, "bond_A": 1.879, "bader_charge_e": -2.42}}, "mean_stress_in_the_plane_GPa": -10.6}, "gap_eV": {"r²SCAN+rVV10": 2.86, "HSE06": 3.59}}}}, "lowest_free_path_found": {"search": "PET-MAD relaxed 10 paths, towards 1 reversed state. The one that was kept, by its r²SCAN+rVV10 top, began as the route by the layered hexagonal structure, taken by single columns. It has 18 high summits in PET-MAD, of which r²SCAN+rVV10 refined 1.", "barrier_meV_per_formula_unit": {"r²SCAN+rVV10": 58.2, "r²SCAN": 56.8, "PBEsol": 54.8, "LDA": 56.0, "HSE06": 56.7}, "r²SCAN+rVV10": {"barrier_eV_per_cell": 2.79, "barrier_over_the_lowest_uniform_one": 0.19, "columns_at_the_top": {"under a fifth of the way": 11, "on their way": 1, "over four fifths of the way": 12}}, "top": {"r²SCAN+rVV10": {"a_A": 3.276, "c_A": 4.978, "c_over_a": 1.52, "mean_u": 0.5134, "least_and_most_buckling_of_a_column_A": [-0.73, 0.73], "volume_per_cation_site_A3": 23.13, "by_element": {"Al": {"coordination": 3.8, "bond_A": 1.912, "bader_charge_e": 2.49}, "Ca": {"coordination": 4.3, "bond_A": 2.3, "bader_charge_e": 1.45}, "Si": {"coordination": 3.7, "bond_A": 1.79, "bader_charge_e": 3.09}, "N": {"coordination": 3.3, "bond_A": 1.89, "bader_charge_e": -2.41}}, "mean_stress_in_the_plane_GPa": 8.5}, "gap_eV": {"r²SCAN+rVV10": 2.73, "HSE06": 3.5}}}, "changes": {"from": "AlN with Ca on 16.7% of the cation sites and Si on 16.7% of the cation sites, as a (0001) film at 0% biaxial strain", "the barrier to uniform reversal by the layered hexagonal structure, in meV per formula unit": {"r²SCAN+rVV10": -172.2, "r²SCAN": -165.3, "PBEsol": -174.3, "LDA": -183.6, "HSE06": -170.0, "methods_agree_on_the_sign": "yes"}, "the barrier on the lowest free path found, in meV per formula unit": {"LDA": -9.0, "methods_agree_on_the_sign": "yes"}, "the polarisation that reverses by the layered hexagonal structure, in μC/cm²": {"r²SCAN+rVV10": -12.9, "r²SCAN": -12.5, "PBEsol": -13.6, "LDA": -14.2, "methods_agree_on_the_sign": "yes"}}, "r²SCAN+rVV10_structure_at_the_top_by_the_layered_hexagonal_structure": {"cell_A": [[9.828, 0.0, 0.0], [0.0, 11.348, 0.0], [0.0, 0.0, 8.878]], "fractional_positions": {"Al": "0.0012 0.0000 0.9834; 0.1684 0.2515 0.9787; 0.0013 0.1646 0.2195; 0.9965 0.9982 0.4601; 0.1671 0.2503 0.4663; 0.9994 0.1659 0.7252; 0.1545 0.4146 0.7195; 0.9913 0.6642 0.2383; 0.1653 0.9093 0.2294; 0.0001 0.4996 0.4742; 0.9852 0.6617 0.7034; 0.1534 0.9085 0.7146; 0.3391 0.1666 0.2293; 0.4996 0.4209 0.2255; 0.4977 0.2582 0.4824; 0.3239 0.5048 0.9475; 0.5002 0.7362 0.9777; 0.5067 0.9128 0.2217; 0.5146 0.7443 0.4710; 0.5162 0.9061 0.7261; 0.8403 0.2589 0.9708; 0.6650 0.1795 0.2429; 0.6731 0.0007 0.4679; 0.8405 0.2459 0.4747; 0.6741 0.1687 0.7018; 0.8407 0.4119 0.7029; 0.6731 0.4882 0.9728; 0.8279 0.9243 0.2078; 0.6668 0.5002 0.4790; 0.8278 0.7595 0.4730; 0.6848 0.6648 0.7261; 0.8361 0.9239 0.7321", "Ca": "0.1716 0.4212 0.2230; 0.3275 0.9911 0.9726; 0.3379 0.9913 0.4738; 0.3303 0.1506 0.7199; 0.5035 0.4270 0.7247; 0.3315 0.6976 0.7200; 0.6547 0.0266 0.9741; 0.8331 0.7491 0.9748", "Si": "0.0040 0.4962 0.9697; 0.1600 0.7381 0.9726; 0.1536 0.7442 0.4730; 0.5011 0.2661 0.9657; 0.3370 0.6640 0.2338; 0.3260 0.5039 0.5016; 0.8313 0.4162 0.2450; 0.6663 0.6577 0.2245", "N": "0.9997 0.9987 0.2209; 0.1666 0.2327 0.2155; 0.0026 0.1646 0.4657; 0.1715 0.4240 0.4821; 0.0050 0.0044 0.7213; 0.1468 0.2576 0.7274; 0.0002 0.1675 0.9782; 0.1550 0.4213 0.9613; 0.9698 0.5037 0.2325; 0.1731 0.7328 0.2417; 0.9990 0.6652 0.4630; 0.1414 0.8925 0.4556; 0.9949 0.5010 0.7111; 0.1284 0.7529 0.7045; 0.0255 0.6440 0.9796; 0.1367 0.8825 0.9891; 0.3325 0.9929 0.2227; 0.5022 0.2600 0.2363; 0.3338 0.1860 0.4605; 0.4879 0.4346 0.4689; 0.3330 0.9432 0.7224; 0.5179 0.2445 0.7142; 0.3503 0.1942 0.9886; 0.4934 0.4202 0.9839; 0.3555 0.5192 0.2272; 0.4982 0.7335 0.2367; 0.3209 0.6633 0.4643; 0.5299 0.8998 0.4548; 0.3056 0.5052 0.7192; 0.5373 0.7472 0.7163; 0.3189 0.6705 0.9887; 0.5110 0.8886 0.9917; 0.6693 0.0138 0.2342; 0.8381 0.2641 0.2277; 0.6712 0.1743 0.4676; 0.8338 0.4136 0.4702; 0.6698 0.0051 0.7045; 0.8381 0.2501 0.7174; 0.6632 0.2196 0.9796; 0.8514 0.4245 0.9770; 0.6769 0.4918 0.2298; 0.8228 0.7493 0.2301; 0.6747 0.6584 0.4415; 0.8367 0.9206 0.4698; 0.6987 0.5094 0.7212; 0.8340 0.7544 0.7008; 0.6470 0.6429 0.0082; 0.8407 0.9334 0.9695"}}, "run_times": ["one route's r²SCAN+rVV10 relaxations and elastic bands in our DFT code, with starts and steps from PET-MAD (96 atoms): 973 s on 8 vCPUs (AMD EPYC 9755).", "a search for paths with PET-MAD, and its r²SCAN+rVV10 saddles in our DFT code, 2 runs (96 atoms): 1,878 to 6,188 s each on 16 vCPUs (Intel Xeon 6975P-C).", "r²SCAN+rVV10 single points in our DFT code, with a search for lower electronic states and Bader charges (96 atoms): 297 s on 8 vCPUs (AMD EPYC 9755).", "the phases, bands and saddle relaxed again in r²SCAN, in our DFT code, with steps from PET-MAD (96 atoms): 369 s on 8 vCPUs (AMD EPYC 9755).", "r²SCAN single points in our DFT code, with a search for lower electronic states (96 atoms): 82 s on 8 vCPUs (AMD EPYC 9755).", "the phases, bands and saddle relaxed again in PBEsol, in our DFT code, with steps from PET-MAD (96 atoms): 521 s on 8 vCPUs (AMD EPYC 9755).", "PBEsol single points in our DFT code, with a search for lower electronic states (96 atoms): 68 s on 8 vCPUs (AMD EPYC 9755).", "the phases, bands and saddle relaxed again in LDA, in our DFT code, with steps from PET-MAD (96 atoms): 395 s on 8 vCPUs (AMD EPYC 9755).", "LDA single points in our DFT code, with a search for lower electronic states (96 atoms): 35 s on 8 vCPUs (AMD EPYC 9755).", "HSE06 single points in our DFT code, with a search for lower electronic states (96 atoms): 23 s on one H100.", "r²SCAN+rVV10 single points in our DFT code, with a search for lower electronic states and Berry phases (96 atoms): 140 s on 8 vCPUs (AMD EPYC 9755).", "r²SCAN single points in our DFT code, with a search for lower electronic states and Berry phases (96 atoms): 127 s on 8 vCPUs (AMD EPYC 9755).", "PBEsol single points in our DFT code, with a search for lower electronic states and Berry phases (96 atoms): 126 s on 8 vCPUs (AMD EPYC 9755).", "LDA single points in our DFT code, with a search for lower electronic states and Berry phases (96 atoms): 85 s on 8 vCPUs (AMD EPYC 9755)."]}